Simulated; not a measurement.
{"formula": "MgPd6Ag2", "space_group": "P4_2/mnm", "property": "relaxed structure and formation energy", "method": {"name": "r²SCAN", "program": "dft", "known_error": "On alloys and other crystals with few anions or none in our tests, it missed measured formation enthalpies by 0.05 eV per atom and volumes by 1.5% on average. Its competing phases and elements may have used any of our builds. Put on one zero, their energies agreed within 0.13 meV per atom in nine of ten, but about one magnetic run in fifty ended in another state."}, "notes": ["A learned potential took the relaxation's first steps, and DFT finished it. No distortion of lower symmetry was looked for, except any that an order of spins or orbitals brings, so the crystal may be unstable against one.", "The hull is built from a list of measured and predicted phases of these elements, in the same method. Most of those were relaxed by a learned potential and then loosely by DFT, which in a few left the potential's cell as it was.", "In our tests the cohesive energies of 22 transition metals missed by 0.4 eV per atom on average, and a compound carries its elements' errors in proportion.", "The states at the Fermi level are averaged over about 0.1 eV.", "A label such as Pd1 counts that element's sites, in the structure's order.", "The formation energy is relative to hcp Mg, fcc Pd (ferromagnetic in r²SCAN, unlike the real metal; the moments lower that metal by about 10 meV per Pd atom) and fcc Ag.", "Our list of phases has no other structure of this formula, so none was compared."], "structure": {"cell": {"a": 8.378, "c": 3.975}, "sites": [["Mg", "2a", 0, 0, 0], ["Pd", "4f", 0.3375, 0.3375, 0], ["Pd", "8i", 0.0029, 0.3334, 0], ["Ag", "4g", 0.3288, 0.6712, 0]], "relaxed_in": "r²SCAN", "before_relaxation": {"source": "a calculated one from the Alexandria database", "space_group": "P4_2/mnm", "cell": {"a": 8.452, "c": 4.023}, "sites": [["Mg", "2a", 0, 0, 0], ["Pd", "4f", 0.337, 0.337, 0], ["Pd", "8i", 0.0023, 0.3336, 0], ["Ag", "4g", 0.3296, 0.6704, 0]]}}, "values": {"formation_energy_eV_per_atom": -0.224, "energy_above_hull_meV_per_atom": 26, "cohesive_energy_eV_per_atom": 3.79, "band_gap_eV": 0.0, "states_at_fermi_level_per_eV_per_atom": 0.68, "unenhanced_sommerfeld_coefficient_mJ_per_K2_per_mol_of_atoms": 1.6, "density_g_per_cm3": 10.46, "volume_Å3_per_atom": 15.5, "magnetic_order": "none", "dimensions_of_bonding": 3, "is_polar": false, "nearest_neighbours_Å": {"Mg–Pd": 2.77, "Pd–Ag": 2.78}, "neighbours": {"Mg": "8 Pd (4 at 2.77 and 4 at 2.79 Å) and 4 Ag at 2.84 Å [cuboctahedron]", "Pd1": "2 Mg at 2.77 Å, 4 Ag at 2.80 Å and 6 Pd (2 at 2.80 and 4 at 2.81 Å) [cuboctahedron]", "Pd2": "3 Ag (1 at 2.78 and 2 at 2.79 Å), 8 Pd (1 at 2.79, 5 at 2.80 and 2 at 2.81 Å) and 1 Mg at 2.79 Å [cuboctahedron]", "Ag": "10 Pd (2 at 2.78, 4 at 2.79 and 4 at 2.80 Å) and 2 Mg at 2.84 Å [cuboctahedron]"}, "shortest_distances_of_other_pairs_Å": {"Mg–Mg": 3.98, "Ag–Ag": 3.98}, "lowest_mixture_of_other_formulas": [{"formula": "PdAg", "space_group": "R-3m", "share_of_atoms": 0.444, "formation_energy_eV_per_atom": -0.076, "structure_is_from": "the Materials Project"}, {"formula": "MgPd5", "space_group": "Cmmm", "share_of_atoms": 0.333, "formation_energy_eV_per_atom": -0.334, "structure_is_from": "Alexandria"}, {"formula": "MgPd3", "space_group": "I4/mmm", "share_of_atoms": 0.222, "formation_energy_eV_per_atom": -0.471, "structure_is_from": "the Materials Project"}], "energy_above_that_mixture_meV_per_atom": 26}, "notes_on_the_results": {"notes": ["No lower state came from starting with parallel or opposed spins."]}, "run_times": {"relaxation_and_ground_state": ["The learned potential PET-MAD, first guess at the structure, which DFT may not use (18 atoms): 14 s on 4 vCPUs (AMD EPYC).", "r²SCAN single point, 6 runs (18 atoms): from 19 s (108 k-points, light settings) to 37 s (108 k-points, spin-polarised, light settings) on 4 vCPUs (Intel Xeon), summing to 3.0 min.", "r²SCAN single point, 5 runs (18 atoms): from 20 s to 35 s (both of those: 108 k-points, spin-polarised, light settings) on 16 vCPUs (Intel Xeon), summing to 2.1 min.", "r²SCAN relaxation (18 atoms, 160 k-points, 4 steps): 17 s on 16 vCPUs (Intel Xeon).", "r²SCAN single point with band energies (18 atoms, 160 k-points, bands at 103 k-points): 26 s on 16 vCPUs (Intel Xeon).", "Together these used 57 vCPU-minutes."]}}